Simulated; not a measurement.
{"molecule": "AlH2(NH3)", "what": "The cross section and rate for the ionisation of amminedihydridoaluminium by electrons, with its polarisability, in the gas", "formula": "H5AlN", "ligands": {"NH3": "ammine"}, "about": "Each species is calculated as one molecule in vacuum, in its lowest form found. Molecules are chosen to fill series, and some have never been made.", "series": ["The ions of MH2(NH3), in the gas", "The ions of Al(NH3)X2, in the gas", "The ions of AlH2L (L neutral), in the gas", "The ions of AlHₙ(NH3), in the gas"], "method": {"structure": "The lowest form found of the neutral, a doublet, from starts that the learned potential OrbMol-v2 proposed. It was relaxed in ωB97X-D3(BJ), in PySCF.", "cross_section": "The binary-encounter-Bethe (BEB) model of Kim and Rudd (Phys. Rev. A 50, 3954), a formula with no fitted constant, on the binding and kinetic energies of Hartree–Fock orbitals from PySCF 2.15.1. Those are in def2-TZVP. The level with the largest share (97%) of the orbital that ωB97X-D3(BJ)'s ion lacks is moved to ωB97M-V's vertical ionisation energy, as is any that lies above that, and the others keep Hartree–Fock's energies, which are often too deep. The rates depend strongly on those levels, so they're rougher than the peak. It's the total over all the ions that a collision gives, but leaves out excitation followed by autoionisation. Orbitals of like energies are listed together. Atoms beyond Ne have that basis uncontracted, and SBKJC core potentials, after Huo and Kim (Chem. Phys. Lett. 319, 576). Ionisation from those cores is left out.", "on_G₀W₀'s_levels": "The same sum, on ωB97X-D3(BJ)'s orbitals in that basis, with their binding energies from PySCF's G₀W₀ (density-fitted, by analytic continuation), and with no level moved. Each estimates a band of the photoelectron spectrum, without spin–orbit coupling, though beyond about 20 eV a real band often breaks up into satellites. Levels that DFT puts deeper than 40 eV only keep DFT's energies, and are marked so. A level's make-up is Löwdin's, in the free atoms' orbitals. Each spin has levels of its own, which only roughly stand for the ion's multiplets.", "dipole_and_polarisability": "ωB97M-V without its VV10 term, in PySCF, with all electrons in x2c-TZVPPall and diffuse functions. The polarisability is the electronic part alone, from the dipole in small static fields."}, "checks_against_measurements": ["On 13 measured peak cross sections of main-group molecules (etchants, CO2 and halides of Si, Ga, Ge and Sn), BEB on Hartree–Fock's levels is off by a mean of 1.54 Å² (20.6%), and it misses the limits that were set beforehand (20% in values, 50% in their differences, and 85% of those with the right sign). Its mean signed error is -9.8%, and its largest is 3.71 Å². Its differences between related molecules are 38% off, and 10 of the 11 that are clearly not zero have the right sign. On those 13, BEB on G₀W₀'s levels is off by 22.7%, and misses the limits too. On 7 more (alcohols, oxides of nitrogen and C2H2), which are too few to judge, the two are off by 12.5% and 20.6%, or 16.1% and 19.5% with a rough value for SiMe4.", "The rates, and the cross sections away from the peak, aren't checked.", "On 240 measured photoelectron bands up to 20 eV, of 50 small closed-shell molecules with no metal (matched in order), G₀W₀ is off by a mean of 0.24 eV (1.6%) and at most 1.0 eV, which passes the limit of 3% that was set beforehand. On 58 measured first bands of closed shells, many with heavy atoms, G₀W₀ is off by a mean of 0.15 eV (1.3%) and at most 0.5 eV, which passes the limit of 3% that was set beforehand. Radicals' aren't checked.", "On 16 measured polarisabilities (of hydrides, halides, three metallocenes and OsO4), ωB97M-V is off by a mean of 0.31 Å³ (3.6%), which passes the limit of 6% that was set beforehand, as do its trends. It had no case like this one, so this counts as unchecked."], "vertical_ionisation_energy_eV": {"ωB97M-V": 6.26, "PBE0-D3(BJ)": 6.5, "r²SCAN-D4": 6.56, "B2GP-PLYP-D3(BJ)": 6.37, "CCSD(T)": 6.4}, "Hartree–Fock_orbitals_[binding_eV,kinetic_eV,electrons]": [[6.8, 9.4, 1, "moved to the ionisation energy"], [10.4, 12.6, 1], [10.7, 12.6, 1], [12.2, 17.2, 1], [12.8, 19.4, 1], [16.3, 32.6, 1], [16.7, 29.5, 1], [19.7, 36.3, 4], [33.7, 49.3, 2], [425.5, 601.8, 2]], "BEB_cross_section_Å²": {"8 eV": 0.694, "10 eV": 1.36, "12 eV": 2.12, "15 eV": 3.36, "20 eV": 4.96, "30 eV": 6.93, "50 eV": 7.94, "70 eV": 7.79, "100 eV": 7.15, "200 eV": 5.26, "500 eV": 2.93, "1000 eV": 1.74}, "its_peak": {"eV": 54, "Å²": 7.96}, "BEB_rate_coefficient_for_Maxwellian_electrons_m³_per_s": {"kT = 2 eV": {"value": 1.6e-15, "with_the_methods'_highest_and_lowest_ionisation_energies": [1.3e-15, 1.6e-15]}, "kT = 3 eV": {"value": 6.6e-15, "with_the_methods'_highest_and_lowest_ionisation_energies": [5.7e-15, 6.6e-15]}, "kT = 5 eV": {"value": 2.4e-14, "with_the_methods'_highest_and_lowest_ionisation_energies": [2.2e-14, 2.4e-14]}, "kT = 10 eV": {"value": 8.2e-14, "with_the_methods'_highest_and_lowest_ionisation_energies": [7.8e-14, 8.2e-14]}}, "on_G₀W₀'s_levels": {"G₀W₀_levels_[binding_eV,kinetic_eV,electrons,make-up]": [[6.6, 9.7, 1, "68% Al 3p"], [10.1, 12.7, 1, "67% H 1s, 31% Al 3p"], [10.4, 12.8, 1, "67% H 1s, 30% Al 3p"], [11.7, 19.6, 1, "48% H 1s, 21% Al 3s"], [12.1, 21.7, 1, "44% H 1s, 23% N 2p"], [15.3, 29.2, 2, "64% N 2p, 20% Al 3s"], [18.8, 37.0, 4, "66% N 2p, 31% H 1s"], [30.0, 50.1, 2, "60% N 2s, 33% H 1s"], [394.1, 601.4, 2, "100% N 1s", "DFT's"]], "BEB_cross_section_Å²": {"8 eV": 0.472, "10 eV": 1.08, "12 eV": 1.91, "15 eV": 3.24, "20 eV": 5.0, "30 eV": 7.09, "50 eV": 8.21, "70 eV": 8.07, "100 eV": 7.41, "200 eV": 5.46, "500 eV": 3.04, "1000 eV": 1.81}, "its_peak": {"eV": 54, "Å²": 8.23}, "BEB_rate_coefficient_for_Maxwellian_electrons_m³_per_s": {"kT = 2 eV": 1.3e-15, "kT = 3 eV": 5.8e-15, "kT = 5 eV": 2.3e-14, "kT = 10 eV": 8.2e-14}, "agreement": "Its first level, at 6.62 eV, is 6% above ωB97M-V's vertical ionisation energy. Its peak is 3% above that on Hartree–Fock's levels, and its rate at kT = 3 eV is 12% below theirs."}, "in_ωB97M-V": {"dipole_moment_D": 5.28, "mean_polarisability_Å³": 9.39}, "atoms_in_ωB97X-D3(BJ)_Å": "Al 0.000 0.000 0.000; H -0.350 -1.310 0.863; H 0.120 1.391 0.797; N 2.049 -0.360 -0.198; H 2.469 -0.407 0.726; H 2.231 -1.240 -0.670; H 2.512 0.380 -0.716", "run_times": ["ωB97X-D3(BJ) relaxations of a neutral species, with its vibrations, and its single points in four functionals and with spin–orbit coupling, and its ions at that structure, its Hartree–Fock orbitals and its dipole in small fields, in PySCF (7 atoms): 165 s on 4 vCPUs (Intel Xeon).", "ωB97X-D3(BJ) single points of a neutral and its cation, with the neutral's Hartree–Fock orbitals and G0W0 levels, in PySCF (7 atoms): 24 s on 4 vCPUs (Intel Xeon)."]}